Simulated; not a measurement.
{"formula": "Sr2Ni3RhGe4", "space_group": "P-4m2", "property": "electric field gradients and quadrupole couplings", "method": {"name": "r²SCAN", "program": "our DFT code", "known_error": "In our tests on 74 crystals, none a known magnet or with a U, 83 quadrupole couplings lay typically 10% from the measured ones, but small ones can be far off, and in four salts with nearly degenerate d orbitals Fe's Mössbauer splittings were mostly 1.6 to 3 times too large."}, "notes": ["The gradients are for atoms at rest. Vzz is the tensor's principal value of largest size. A coupling is the size of eQVzz/h, for the isotope's tabulated quadrupole moment Q (Stone, IAEA, INDC(NDS)-0833, 2021). A site's number counts its element's sites in the structure's order.", "The gradients are those of the magnetic state, whose order, uneven filling of the orbitals or slight distortion can give a site a gradient or an asymmetry that the structure's symmetry forbids. Where it makes a site's atoms differ, the largest is given. An NQR line leaves out the hyperfine field of that order, which would split it."], "caution": "Some of these results are doubtful; see the notes after them.", "structure": {"cell": {"a": 4.169, "c": 10.093}, "sites": [["Sr", "2g", 0, 0.5, 0.2552], ["Ni", "1a", 0, 0, 0], ["Ni", "2g", 0, 0.5, 0.6217], ["Rh", "1b", 0.5, 0.5, 0], ["Ge", "1c", 0.5, 0.5, 0.5], ["Ge", "1d", 0, 0, 0.5], ["Ge", "2g", 0, 0.5, 0.8711]], "relaxed_in": "r²SCAN", "starting_structure": "a calculated one from the Alexandria database"}, "values": {"sites": {"Sr": {"Vzz_1e21_V_per_m2": 0.61, "asymmetry": 0.77, "isotope": "87Sr", "quadrupole_coupling_size_MHz": 4.49, "highest_NQR_line_MHz": 0.71}, "Ni1": {"Vzz_1e21_V_per_m2": -1.49, "asymmetry": 0.0, "isotope": "61Ni", "quadrupole_coupling_size_MHz": 5.85, "highest_NQR_line_MHz": 2.92}, "Ni2": {"Vzz_1e21_V_per_m2": -2.94, "asymmetry": 0.02, "isotope": "61Ni", "quadrupole_coupling_size_MHz": 11.5, "highest_NQR_line_MHz": 5.76}, "Rh": {"Vzz_1e21_V_per_m2": -0.94, "asymmetry": 0.0}, "Ge1": {"Vzz_1e21_V_per_m2": -10.7, "asymmetry": 0.0, "Vzz_axis": "along c", "isotope": "73Ge", "quadrupole_coupling_size_MHz": 50.9, "highest_NQR_line_MHz": 8.48}, "Ge2": {"Vzz_1e21_V_per_m2": -10.7, "asymmetry": 0.0, "Vzz_axis": "along c", "isotope": "73Ge", "quadrupole_coupling_size_MHz": 50.6, "highest_NQR_line_MHz": 8.43}, "Ge3": {"Vzz_1e21_V_per_m2": 2.2, "asymmetry": 0.39, "Vzz_axis": "at right angles to c", "isotope": "73Ge", "quadrupole_coupling_size_MHz": 10.4, "highest_NQR_line_MHz": 1.71}}}, "ground_state": {"method": "r²SCAN", "program": "our DFT code", "energy_above_hull_meV_per_atom": 51, "magnetic_order": "ferromagnetic", "kind_of_order_is_decided_in_this_method": false}, "notes_on_the_results": {"notes": ["By Löwdin's projections, Ge1's p orbital along the axis of Vzz holds 1.13 electrons, and the two across it 0.89 each on average; Ge2's p orbital along the axis of Vzz holds 1.13 electrons, and the two across it 0.89 each on average; Ge3's p orbital along the axis of Vzz holds 1.01 electrons, and the two across it 0.99 each on average. These counts move charge from anions to cations, so they compare only between sites with like neighbours, and to about 0.03 electron. In our tests such counts followed large changes of a gradient, but not always those of about 10%.", "The gradient at Ni1 and Ni2 is less sure than the known error says. In our repeats of gradients over 0.3 × 10²¹ V/m² that passed our other checks, our DFT code's and VASP's sizes differed by over a quarter at 17 of 48 sites of Ni and 12 of 44 of Ir, against 4% of all others.", "At Sr, Ni1, Ni2 and Rh, a coarser mesh of k-points may change the gradient by up to a quarter, or by 0.04 × 10²¹ V/m² where it is small.", "The remaining notes are on the crystal's structure and ground state.", "The magnetic order is undecided, since the lowest states are too close to rank with confidence. DFT often gives a metal weak moments that the real one lacks, so this one's may not be real."]}, "run_times": {"this_property": ["Our DFT code, r²SCAN single point with electric field gradients, 2 runs (10 atoms, spin-polarised): 76 s (1,024 k-points) and 2.5 min (2,250 k-points) on 16 vCPUs (AMD EPYC).", "Our DFT code, r²SCAN single point (10 atoms, 576 k-points, spin-polarised): 70 s on 16 vCPUs (AMD EPYC).", "Together these used 79 vCPU-minutes."]}}